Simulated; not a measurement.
{"formula": "AgMg2GaS4", "space_group": "I-42m", "property": "point defect", "of": {"defect": "S vacancy"}, "method": {"name": "r²SCAN supercell at one k-point, searched from several starting structures in PBEsol, corrected for its size, and set against HSE06's band edges", "program": "VASP 6.6.1, with our DFT code for the band edges and the permittivity, and pydefect 0.10.1 for the correction", "known_error": "Seven anion vacancies' levels were 0.6 eV from measured ones on average; formation energies were 0.5 eV off for Schottky and Frenkel pairs, nearly all in halides, and a like calculation of neutral oxygen vacancies was 0.8 eV off."}, "notes": ["The remaining notes are on the crystal's structure and ground state.", "r²SCAN puts Cu's and Ag's filled d levels too high, so such a compound's gap is typically 0.6 to 1.1 eV too narrow, and can close."], "caution": "Some of these results are doubtful; see the notes after them.", "structure": {"cell": {"a": 5.737, "c": 10.749}, "sites": [["Ag", "2a", 0, 0, 0], ["Mg", "4d", 0, 0.5, 0.25], ["Ga", "2b", 0, 0, 0.5], ["S", "8i", 0.2285, 0.2285, 0.3763]], "relaxed_in": "r²SCAN", "starting_structure": "a calculated one from the Alexandria database"}, "values": {"host_band_gap_eV": 3.27, "stable_charges": [2, 0, -1], "transition_levels": [{"charges": "+2/0", "above_valence_band_eV": 1.23, "below_conduction_band_eV": 2.04}, {"charges": "0/-1", "above_valence_band_eV": 3.06, "below_conduction_band_eV": 0.21}], "formation_energy_with_fermi_level_at_valence_band_top_eV": {"+2": 0.04, "+1": 1.79, "0": 2.49, "-1": 5.54, "-2": 9.17}, "formation_energy_with_fermi_level_in_mid_gap_eV": 2.49, "growth_for_these_energies": {"favours_the_defect": "most", "chemical_potentials_from_elements_at_0_K_eV": {"S": -0.84}, "in_equilibrium_with": ["the phases into which the crystal would decompose, in its place", "elemental Ag", "solid MgS from the Materials Project", "solid AgGaS₂ from the Materials Project", "solid MgGa₂S₄ from the Materials Project"]}, "opposite_growth": {"chemical_potentials_from_elements_at_0_K_eV": {"S": 0.0}, "in_equilibrium_with": ["the phases into which the crystal would decompose, in its place", "elemental S"], "adds_to_formation_energy_eV": 0.84}, "unpaired_electrons": {"+2": 0, "0": 0, "-1": 1}, "capture_of_a_carrier": {"charge_before": -1, "captures": "hole", "zero_phonon_line_eV": 3.06, "relaxation_energy_eV": 0.46, "mean_phonon_energy_meV": 31, "huang_rhys_factor": 15.1, "classical_barrier_to_nonradiative_capture_eV": 3.63, "emission_peak_if_radiative_eV": 2.59, "emission_width_at_300_K_eV": 0.38}}, "ground_state": {"method": "r²SCAN", "program": "our DFT code", "energy_above_hull_meV_per_atom": 12, "magnetic_order": "none"}, "notes_on_the_results": {"notes": ["Charges from +2 to −4 were calculated, in a supercell of 48 atoms whose images lie 10.5 Å apart. There, at one mean-value k-point, away from Γ, VASP relaxed 21 defect structures with PBEsol, and then, with r²SCAN, the best at each charge that the defect held. A relaxation stops, often at its first step in the second functional, once it is predicted to gain under 4 meV more in the first or 8 meV in the second, and that gain is counted. One that runs out of steps may have up to 50 meV left. The size correction (after Kumagai and Oba) uses a static permittivity of 7.3.", "Aligned by the mean electrostatic potential, HSE06's valence-band top lies 0.54 eV below r²SCAN's, and its conduction-band bottom 0.13 eV above r²SCAN's, whose gap is 2.60 eV with the supercell's settings. Unless it is said below, a deep level stays put while those edges move, so its depth changes by that edge's shift.", "The level (+2/0) takes more than one electron at once (negative U), and there the charge +1 lies 0.53 eV higher.", "At a charge of +2, its nearest Ga (at first 2.28 Å away) moves about 0.65 Å outwards, its 2 nearest Mg (at first 2.45 Å away) move about 0.75 Å outwards, and its nearest Ag (at first 2.57 Å away) moves about 0.55 Å outwards. At a charge of 0, one Ag atom nearby moves 1.2 Å towards the site, and then has 1 Ga at 2.60 Å, 2 S at 2.81 Å and 2 Mg at 3.06 to 3.09 Å. At a charge of −1, with one unpaired electron and 50% of the atoms' spin on one Ga and one Ag, one Ag atom nearby moves 1.3 Å towards the site, and then has 1 Ga at 2.62 Å, 2 Mg at 2.83 Å and 2 S at 2.93 Å.", "At a charge of −2 it or the atoms near it can rearrange, but the best such structure that was found misses being stable by 0.36 eV where it comes nearest: one Ag atom nearby moves 1.0 Å towards the site, and then has 2 Mg at 2.69 to 2.78 Å and 3 S at 2.84 to 3.12 Å.", "These energies put the crystal 12 meV per atom above its competing phases of other formulas, which is within the functional's error, so it is taken as level with them, which narrows the chemical potentials' range or fixes them.", "At a charge of −1 the defect can capture a hole from the valence-band top, which frees 3.06 eV. The atoms then move, by 3.7 amu^½ Å in mass-weighted distance, and give 0.46 eV to phonons, so the emission peaks at 2.59 eV. Of that relaxation, 0.13 eV is the correction for the cell's size, mostly for the ions' polarisation beyond it. The motion and its forces are only those within the cell. By the forces that set off that motion, the phonons' mean energy is 31 meV, and so the Huang–Rhys factor is 15. That makes the band 0.28 eV wide at half its height in the cold, and 0.38 eV at 300 K. The two states' parabolas cross 3.6 eV up, which is the classical barrier to capture without light. Any error in HSE06's gap passes into these energies. Stiff modes rule the phonons' mean energy, so the Huang–Rhys factor is a lower bound. The hole is taken from its band's edge, though by this method it first traps itself in this crystal, by perhaps 0.17 eV, which would lower the zero-phonon line by as much. In our tests in GaN, this method's emission peaks were 0.15 to 0.9 eV too low.", "With the Fermi level at the valence-band top, the formation energy is 13.57 eV at a charge of −3 and 18.00 eV at −4. By these runs those charges are never stable, and in a larger cell the defect may not keep them.", "Only the nearest neighbours are listed, so longer bonds may be left out. HSE06 often makes so wide a gap too narrow, by a few tenths of an eV or, in the widest, by over 2 eV, so levels may lie further from one edge or both than is given, and one just inside the true gap may be missed. The edges' error also passes into the formation energies of charged states, and of those with a shallow or localised carrier."]}, "run_times": {"this_property": ["Our DFT code, r²SCAN single point (8 atoms, 75 k-points): 8 s on 4 vCPUs (Intel Xeon Platinum 8488C).", "Our DFT code, HSE06 single point with band energies (8 atoms, 75 k-points, bands at 1 k-point): 30 s on 16 vCPUs (AMD EPYC).", "Our DFT code, r²SCAN single point with band energies (8 atoms, 5×5×5 k-mesh, bands at 4 k-points): 5 s on 4 vCPUs (Intel Xeon 6975P-C).", "Our DFT code, r²SCAN DFPT Γ-point phonons, permittivity and Born charges with their ground state (8 atoms, 5×5×5 k-mesh, further k-points of its own for the field's response): 43 s on 4 vCPUs (AMD EPYC 9R45).", "pydefect, finite-size charge corrections, 25 runs: 2 to 3 s each on 4 vCPUs, summing to 65 s.", "Its runs, timed or not, include those on the perfect crystal, and any on an element, but not those behind its hull of competing phases."]}}